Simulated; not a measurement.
{"formula": "In2GaSn2", "space_group": "C2/m", "property": "Bader charges", "method": {"name": "r²SCAN, with Bader's analysis of the density", "program": "our DFT code", "known_error": "In our tests on over 100 crystals, our DFT code's and VASP's mean charges of an element differed by 0.01 e in the median, and by about 0.3 e at most, in perchlorates, where our DFT code's match a calculation with all the electrons."}, "notes": ["A Bader charge is not an oxidation state: in a salt it's usually smaller, and in an alloy it also counts how the atoms share the space.", "Our own script averages the atoms' charges, and gives any maximum of the density on a bond between two like atoms of a non-metal or metalloid to those atoms.", "Electrons between the atoms, as in an electride, count as an atom's unless the density has a maximum there.", "The values leave out spin–orbit coupling.", "The remaining notes are on the crystal's structure and ground state.", "r²SCAN puts grey tin, the reference for Sn, about 0.1 eV per atom too far below white tin, the metal (against the real difference in Mehl et al., arXiv:2010.07168). So a metal's formation energy can be about 0.1 eV too high for each Sn atom, as our fit to measured intermetallics also finds, with a wide scatter. That changes its energy above the hull only where elemental Sn is a competing phase."], "structure": {"cell": {"a": 11.907, "b": 3.391, "c": 8.221, "beta": 130.7}, "sites": [["In", "4i", 0.4275, 0, 0.634], ["Ga", "2a", 0, 0, 0], ["Sn", "4i", 0.2324, 0, 0.8063]], "relaxed_in": "r²SCAN", "starting_structure": "a calculated one from the Alexandria database"}, "values": {"mean_charges_e": {"In": 0.12, "Ga": -0.12, "Sn": -0.06}, "mean_basin_volumes_Å3": {"In": 25.4, "Ga": 20.4, "Sn": 27.3}}, "ground_state": {"method": "r²SCAN", "program": "our DFT code", "energy_above_hull_meV_per_atom": 131, "magnetic_order": "none"}, "run_times": {"this_property": ["Our DFT code, r²SCAN single point with Bader charges (5 atoms, 756 k-points): 24 s on 4 vCPUs (AMD EPYC)."]}}